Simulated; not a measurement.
{"title": "SiCl₂(g) + Cl* → SiCl₃*, at a surface Si atom on Cl-covered Si(001)-2×1, with one P atom just under the site", "sort": "insertion in a surface bond", "process": "epitaxy on Si from the vapour, or its doping, pretreatment or contamination", "equation": "SiCl₂(g) + Cl* → SiCl₃*", "surface": "Cl-covered Si(001)-2×1, with one P atom just under the site: rows of dimers, eight to a cell. Each dangling bond bears Cl. The site is a surface Si atom. In the equation, * marks a group on the surface.", "molecules": ["dichlorosilylene"], "series": [{"series": "insertion in a surface bond, as a guest atom changes (reaction: SiCl₂(g) + Cl* → SiCl₃*; crystal: Si; face: (001)-2×1; cover of the other sites: Cl; at a surface Si atom)", "what_changes": "a guest atom", "here": "with one P atom just under the site"}], "method": {"slab": "The slab has 7 atomic layers, and was built at the bulk's r²SCAN+rVV10 lattice constants. Its lowest two layers are held, as is the underside's ending of H. The top's reconstruction and cover were chosen, and weren't tested against others. For this record DFT relaxed all but the 64 held atoms of the slab's 160 (Si₁₁₁PH₃₂Cl₁₆), in a periodic cell of 15.37 by 15.37 Å at 90° (2.36 nm²) that is 27.5 Å high.", "dft": "Plane-wave PAW DFT in our DFT code, with a cutoff of 510 eV (around which the plane waves fade out), the single k-point (0.25, 0.25), Gaussian smearing of 0.02 eV and a dipole correction. Each gas is one molecule in a box, at the same cutoff. Structures were converged on r²SCAN+rVV10's own forces, to 0.03 eV/Å unless a doubt says otherwise, by our optimiser, in which a learned potential only chooses the next point. Each energy is then a single point with a search for lower electronic states, magnetic ones included. The values in HSE06-D3(BJ), rev-vdW-DF2 and RPBE are such single points on r²SCAN+rVV10's structures, and not those methods' own minima or saddles. RPBE has no dispersion term, so can put a state that dispersion binds, as it does a large adsorbed molecule, far too high.", "search": "Paths were searched with the potential PET-MAD (PET-MAD-S 1.6, learned from r²SCAN without spin), with D3(BJ) added. From 1 choice of reacting atoms it relaxed 97 poses with the bonds half made, tried to climb from 3 of them to saddles, and drove the bonds from 10 other starts, and found 10 paths, repeats included. 2 of the lowest paths were then tried in DFT. The record gives one that runs downhill from the gas if there is one, and otherwise the lowest, preferring those without side reactions. Each saddle has a negative curvature in DFT, and was followed down on both sides. A lower path, or another reaction altogether, may exist. Any barrier between the gas and the path's start wasn't searched for in DFT.", "zero_point_terms": "They are harmonic, from the vibrations of 8 atoms at and around the reacting bonds, with all the others held. Each is for r²SCAN+rVV10's own states, and needn't suit a method whose value is between others. "}, "known_errors": ["This sort of step hasn't been checked against measurements. Where 17 of our saddles' energies from the gas were set against experiments, mostly for small molecules on silicon and metals, r²SCAN+rVV10 was off by 0.38 eV on average (70% of their mean size), and too low in 16. On the same structures the error was 0.30 eV (55%) in rev-vdW-DF2, 0.28 eV (51%) in RPBE.", "In 94 random steps of this kind, a second search with two to four times the tries found a path more than 0.1 eV lower, or one with no barrier, in 6, where barriers averaged 1.0 eV. Six slower ones hadn't ended, and neither search can find a mechanism that wasn't among its routes.", "On our structures, mostly of non-metals, VASP's single points repeated 133 of r²SCAN+rVV10's barriers to 0.008 eV on average (1% of their mean size), and 159 reaction energies to 0.012 eV (1%). A finer k-mesh moved such values by under 0.01 eV on average (under 1%), and by 0.17 eV at most.", "Energies are electronic ones, extrapolated to no smearing, with no zero-point, thermal or entropy terms and no spin–orbit coupling. They hold for this slab and coverage, and the slab's size wasn't varied for this case."], "reacting_bonds": {"site_and_mechanism": "the Si atom enters the Si–Cl bond", "bonds_to_form": ["Si161–Si11", "Si161–Cl159"], "bonds_to_break": ["Si11–Cl159"]}, "outcome": "Two saddles were found on the path.", "values": [{"quantity": "barrier", "definition": "The energy of saddle 1 less that of the path's start. It's the path's largest rise from a minimum to a later saddle. In HSE06-D3(BJ), rev-vdW-DF2 and RPBE, another of the path's saddles or minima gives a larger value, which is the one given.", "eV": {"r²SCAN+rVV10": 0.15, "HSE06-D3(BJ)": 0.17, "rev-vdW-DF2": 0.25, "RPBE": 0.84}, "agreement": "The slab's 3 methods with dispersion span 0.10 eV, or 67% of r²SCAN+rVV10's value.", "zero_point_term_to_add_eV": {"r²SCAN+rVV10": 0.01}}, {"quantity": "saddle's energy from the gas", "definition": "The energy of saddle 1 less that of the reactants apart. It's negative where the saddle lies below the gas's level. In HSE06-D3(BJ), rev-vdW-DF2 and RPBE, another of the path's saddles or minima gives a larger value, which is the one given.", "eV": {"r²SCAN+rVV10": -0.13, "HSE06-D3(BJ)": -0.25, "rev-vdW-DF2": -0.01, "RPBE": 1.0}, "agreement": "The slab's 3 methods with dispersion agree on the sign, and span 0.24 eV, or 185% of r²SCAN+rVV10's value. RPBE, without dispersion, has the opposite sign to r²SCAN+rVV10.", "zero_point_term_to_add_eV": {"r²SCAN+rVV10": 0.02}}, {"quantity": "reverse barrier", "definition": "The energy of saddle 1 less that of the path's end. It's the largest such rise on the way back from the path's end. In HSE06-D3(BJ), rev-vdW-DF2 and RPBE, another of the path's saddles or minima gives a larger value, which is the one given.", "eV": {"r²SCAN+rVV10": 1.39, "HSE06-D3(BJ)": 1.31, "rev-vdW-DF2": 1.17, "RPBE": 1.25}, "agreement": "The slab's 3 methods with dispersion span 0.22 eV, or 16% of r²SCAN+rVV10's value.", "zero_point_term_to_add_eV": {"r²SCAN+rVV10": -0.04}}, {"quantity": "largest rise", "definition": "Each method's own largest rise from one state to a later one, between the reactants and the products, among the states that it calculated. In r²SCAN+rVV10 it's from the path's start to saddle 1.", "eV": {"r²SCAN+rVV10": 0.15, "HSE06-D3(BJ)": 0.17, "rev-vdW-DF2": 0.25, "RPBE": 1.0}, "agreement": "The slab's 3 methods with dispersion span 0.10 eV, or 67% of r²SCAN+rVV10's value.", "zero_point_term_to_add_eV": {"r²SCAN+rVV10": 0.01}}, {"quantity": "adsorption energy", "definition": "The energy of intermediate 1 less that of the reactants apart. It's negative where the gas binds. In that state Si11–Si161 formed already, though none of the step's bonds has parted. Only places near the reacting sites were searched.", "eV": {"r²SCAN+rVV10": -0.31, "HSE06-D3(BJ)": -0.41, "rev-vdW-DF2": -0.14, "RPBE": 0.87}, "agreement": "The slab's 3 methods with dispersion agree on the sign, and span 0.27 eV, or 87% of r²SCAN+rVV10's value. RPBE, without dispersion, has the opposite sign to r²SCAN+rVV10.", "zero_point_term_to_add_eV": {"r²SCAN+rVV10": 0.04}}, {"quantity": "reaction energy", "definition": "The energy of the path's end less that of the reactants apart. It's negative where the step releases energy. The product is the minimum in which this path ends, and may not be the lowest.", "eV": {"r²SCAN+rVV10": -1.51, "HSE06-D3(BJ)": -1.56, "rev-vdW-DF2": -1.18, "RPBE": -0.25}, "agreement": "The slab's 3 methods with dispersion agree on the sign, and span 0.38 eV, or 25% of r²SCAN+rVV10's value. RPBE, without dispersion, has the same sign as r²SCAN+rVV10.", "zero_point_term_to_add_eV": {"r²SCAN+rVV10": 0.06}}], "rate_constants": {"about": "log₁₀ of rates in s⁻¹ over one saddle at one site, by harmonic transition-state theory. Each takes its method's energies, and r²SCAN+rVV10's quantum vibrations of the atoms that the zero-point terms cover, with those under 50 cm⁻¹ raised to that. The spread is that of the methods with dispersion. It isn't the whole error, since tunnelling, other paths, anharmonic motion and the other atoms' entropy are left out. None is given where a barrier is too low for the theory, or from a molecule that the method binds by under 3kT. They haven't been checked against measurements, and aren't rates of growth or etching.", "tables": [{"of": "From the gas over saddle 1. It's for a free site and an ideal gas at 1 Torr, and holds while adsorbed molecules mostly desorb again. None is given where they would mostly fill the site. In rev-vdW-DF2 and RPBE another saddle or minimum gives a larger rise, so there the step is probably slower.", "rates": [{"celsius": 400, "log10_per_second": {"r²SCAN+rVV10": 1.4, "HSE06-D3(BJ)": 2.4, "rev-vdW-DF2": 0.9, "RPBE": -5.8}, "spread_in_decades": 1.5}, {"celsius": 600, "log10_per_second": {"r²SCAN+rVV10": 1.4, "HSE06-D3(BJ)": 2.2, "rev-vdW-DF2": 1.0, "RPBE": -4.2}, "spread_in_decades": 1.2}, {"celsius": 800, "log10_per_second": {"r²SCAN+rVV10": 1.4, "HSE06-D3(BJ)": 2.1, "rev-vdW-DF2": 1.1, "RPBE": -3.1}, "spread_in_decades": 1.0}, {"celsius": 1000, "log10_per_second": {"r²SCAN+rVV10": 1.5, "HSE06-D3(BJ)": 2.0, "rev-vdW-DF2": 1.2, "RPBE": -2.3}, "spread_in_decades": 0.8}]}, {"of": "From the path's start over saddle 1. The molecule can desorb instead, so this doesn't rank gases by how readily they react. In HSE06-D3(BJ), rev-vdW-DF2 and RPBE another saddle or minimum gives a larger rise, so there the step is probably slower.", "rates": [{"celsius": 400, "log10_per_second": {"r²SCAN+rVV10": 10.3, "HSE06-D3(BJ)": 10.6, "rev-vdW-DF2": 10.0, "RPBE": null}, "spread_in_decades": 0.6}, {"celsius": 600, "log10_per_second": {"r²SCAN+rVV10": 10.6, "HSE06-D3(BJ)": 10.8, "rev-vdW-DF2": 10.3, "RPBE": null}, "spread_in_decades": 0.5}, {"celsius": 800, "log10_per_second": {"r²SCAN+rVV10": null, "HSE06-D3(BJ)": 10.9, "rev-vdW-DF2": null, "RPBE": null}}, {"celsius": 1000, "log10_per_second": {"r²SCAN+rVV10": null, "HSE06-D3(BJ)": 11.0, "rev-vdW-DF2": null, "RPBE": null}}]}, {"of": "Backwards from the path's end over saddle 1. In rev-vdW-DF2 and RPBE another saddle or minimum gives a larger rise, so there the step is probably slower.", "rates": [{"celsius": 400, "log10_per_second": {"r²SCAN+rVV10": 3.1, "HSE06-D3(BJ)": 3.8, "rev-vdW-DF2": 5.1, "RPBE": 5.3}, "spread_in_decades": 2.0}, {"celsius": 600, "log10_per_second": {"r²SCAN+rVV10": 5.4, "HSE06-D3(BJ)": 6.0, "rev-vdW-DF2": 7.0, "RPBE": 7.2}, "spread_in_decades": 1.6}, {"celsius": 800, "log10_per_second": {"r²SCAN+rVV10": 6.9, "HSE06-D3(BJ)": 7.4, "rev-vdW-DF2": 8.2, "RPBE": 8.3}, "spread_in_decades": 1.3}, {"celsius": 1000, "log10_per_second": {"r²SCAN+rVV10": 7.9, "HSE06-D3(BJ)": 8.3, "rev-vdW-DF2": 9.0, "RPBE": 9.1}, "spread_in_decades": 1.1}]}]}, "notes": ["HSE06-D3(BJ)'s values are less sure, since the program warned of the surface before the step, the path's start, saddle 1, intermediate 1, saddle 2 and the path's end (gap may close)."], "states": {"about": "All of these are r²SCAN+rVV10's, unless a key names another method. An atom's number is its place in the cell, and a bonded neighbour is any atom within about 1.3 times the sum of the covalent radii, which at a saddle can be a mere contact. Energies count from the surface before the step, with any arriving gas far away. An imaginary wavenumber is from DFT's curvature along a direction that the optimiser's model gave, so its size is a lower limit. Bader's charges are left out where their basins were doubtful, and on a slab with covalent bonds between like atoms, where their signs can mislead. Löwdin's are on another scale, and are too positive by the electrons that their orbitals miss, as their mean shows. Atoms' moments are Hirshfeld's. A slab's gap and edges are those of the whole thin slab at its k-points, surface states and underside included, so they aren't the material's own. Those points omit Γ, so they can overstate even the slab's gap, and serve only to compare states. Where a molecule has no bound empty level, its LUMO is a state of its box. The dipole is the whole cell's, and is positive where its positive end is on top.", "in_order": [{"state": "the surface before the step", "is": "a minimum", "lengths_Å": {"Si11–Cl159": 2.05}, "bonded_neighbours_Å": {"Si11": "Cl159 2.05, Si27 2.33, Si12 2.40, P23 2.33", "Cl159": "Si11 2.05"}, "loewdin_charges_e": {"Si11": 0.42, "Cl159": -0.19, "mean of all atoms": 0.04}, "moments_muB": {"cell": 1.0}, "gap_eV": {"r²SCAN+rVV10": 0.15, "HSE06-D3(BJ)": 0.32}, "band_edges_from_the_vacuum_eV": {"r²SCAN+rVV10": {"highest_filled": -4.74, "lowest_empty": -4.58}, "HSE06-D3(BJ)": {"highest_filled": -4.78, "lowest_empty": -4.46}}, "dipole_e_Å": -1.17}, {"state": "the arriving gas", "is": "a molecule of SiCl₂", "bonded_neighbours_Å": {"Si161": "Cl162 2.08, Cl163 2.08"}, "loewdin_charges_e": {"Si161": 0.6, "mean of all atoms": 0.06}, "homo_lumo_gap_eV": {"r²SCAN+rVV10": 3.3, "HSE06-D3(BJ)": 4.12}}, {"state": "the path's start", "is": "a minimum", "energy_eV": -0.28, "lengths_Å": {"Si161–Si11": 4.82, "Si161–Cl159": 3.77, "Si11–Cl159": 2.05}, "bonded_neighbours_Å": {"Si11": "Cl159 2.05, Si27 2.33, Si12 2.40, P23 2.34", "Cl159": "Si11 2.05", "Si161": "Cl162 2.09, Cl163 2.09"}, "loewdin_charges_e": {"Si11": 0.42, "Cl159": -0.18, "Si161": 0.54, "mean of all atoms": 0.04}, "moments_muB": {"cell": 1.0}, "gap_eV": {"r²SCAN+rVV10": 0.16, "HSE06-D3(BJ)": 0.33}, "dipole_e_Å": -1.41}, {"state": "saddle 1", "is": "a saddle", "energy_eV": -0.13, "lengths_Å": {"Si161–Si11": 3.07, "Si161–Cl159": 3.24, "Si11–Cl159": 2.09}, "angles_deg": {"Cl159–Si11–Si161": 75, "Si11–Cl159–Si161": 66}, "imaginary_wavenumber_per_cm": 42, "bonded_neighbours_Å": {"Si11": "Cl159 2.09, Si27 2.33, Si12 2.44, P23 2.36", "Cl159": "Si11 2.09", "Si161": "Cl163 2.07, Cl162 2.08, Cl160 2.64"}, "loewdin_charges_e": {"Si11": 0.38, "Cl159": -0.2, "Si161": 0.56, "mean of all atoms": 0.04}, "moments_muB": {"cell": 1.0}, "gap_eV": {"r²SCAN+rVV10": 0.14, "HSE06-D3(BJ)": 0.31}, "dipole_e_Å": -1.22, "other_bonds_since_the_reactants": "Cl160–Si161 formed"}, {"state": "intermediate 1", "is": "a minimum", "energy_eV": -0.31, "lengths_Å": {"Si161–Si11": 2.44, "Si161–Cl159": 3.17, "Si11–Cl159": 2.2}, "bonded_neighbours_Å": {"Si11": "Cl159 2.20, Si27 2.36, Si161 2.44, Si12 2.49, P23 2.39", "Cl159": "Si11 2.20", "Si161": "Cl163 2.03, Cl162 2.03, Cl160 2.24, Si11 2.44"}, "loewdin_charges_e": {"Si11": 0.29, "Cl159": -0.32, "Si161": 0.82, "mean of all atoms": 0.04}, "moments_muB": {"cell": 1.0}, "gap_eV": {"r²SCAN+rVV10": 0.15, "HSE06-D3(BJ)": 0.31}, "dipole_e_Å": -0.94, "other_bonds_since_the_reactants": "Cl160–Si161 formed"}, {"state": "saddle 2", "is": "a saddle", "energy_eV": -0.16, "lengths_Å": {"Si161–Si11": 2.35, "Si161–Cl159": 2.62, "Si11–Cl159": 2.38}, "angles_deg": {"Cl159–Si11–Si161": 67, "Si11–Cl159–Si161": 56}, "imaginary_wavenumber_per_cm": 179, "bonded_neighbours_Å": {"Si11": "Si27 2.35, Si161 2.35, Si12 2.43, P23 2.37, Cl159 2.38", "Cl159": "Si11 2.38, Si161 2.62", "Si161": "Cl163 2.02, Cl162 2.02, Cl160 2.52, Cl159 2.62, Si11 2.35"}, "loewdin_charges_e": {"Si11": 0.24, "Cl159": -0.33, "Si161": 0.83, "mean of all atoms": 0.04}, "moments_muB": {"cell": 1.0}, "gap_eV": {"r²SCAN+rVV10": 0.15, "HSE06-D3(BJ)": 0.31}, "dipole_e_Å": -0.98, "other_bonds_since_the_reactants": "Cl160–Si161 formed"}, {"state": "the path's end", "is": "a minimum", "energy_eV": -1.51, "lengths_Å": {"Si161–Si11": 2.37, "Si161–Cl159": 2.02, "Si11–Cl159": 3.77}, "bonded_neighbours_Å": {"Si11": "Si27 2.37, Si161 2.37, Si12 2.42, P23 2.38", "Cl159": "Si161 2.02", "Si161": "Cl159 2.02, Cl163 2.03, Cl162 2.03, Si11 2.37"}, "loewdin_charges_e": {"Si11": 0.02, "Cl159": -0.18, "Si161": 0.93, "mean of all atoms": 0.04}, "moments_muB": {"cell": 1.0}, "gap_eV": {"r²SCAN+rVV10": 0.16, "HSE06-D3(BJ)": 0.33}, "dipole_e_Å": -1.13}]}, "structures": {"about": "Positions in Å of the reacting groups and the atoms that hold them, with the vacuum along +z. The slab is periodic in its plane, so two bonded atoms may be printed a cell apart. The minima and saddles are r²SCAN+rVV10's.", "the path's start": "Si11 8.40 7.70 14.84; Si12 10.80 7.69 14.90; P23 7.83 5.76 13.67; Si27 7.78 9.64 13.71; Cl159 7.56 7.53 16.71; Cl160 11.52 7.64 16.85; Si161 9.98 8.99 19.21; Cl162 9.60 7.08 19.98; Cl163 11.88 9.36 20.00", "saddle 1": "Si11 8.32 7.71 14.94; Si12 10.76 7.65 14.88; P23 7.86 5.80 13.65; Si27 7.79 9.64 13.73; Cl159 6.69 7.37 16.21; Cl160 11.67 7.69 16.80; Si161 9.33 8.45 17.74; Cl162 9.03 6.62 18.67; Cl163 9.92 9.64 19.33", "saddle 2": "Si11 8.36 7.68 15.00; Si12 10.78 7.69 14.75; P23 7.84 5.76 13.70; Si27 7.79 9.61 13.79; Cl159 6.35 7.39 16.25; Cl160 11.21 7.73 16.88; Si161 8.74 7.62 17.32; Cl162 8.79 5.96 18.47; Cl163 8.54 9.20 18.57", "the path's end": "Si11 8.52 7.68 15.02; Si12 10.93 7.71 14.88; P23 7.86 5.77 13.75; Si27 7.80 9.59 13.83; Cl159 6.42 7.11 18.09; Cl160 11.97 7.75 16.66; Si161 8.28 7.42 17.36; Cl162 9.46 5.89 18.01; Cl163 9.04 9.13 18.16"}, "run_times": ["relaxations with the learned potential PET-MAD and D3(BJ) (160 atoms): 29 s on 8 vCPUs (AMD EPYC).", "search for the step's paths with the learned potential PET-MAD and D3(BJ) (163 atoms): 1,149 s on 16 vCPUs (AMD EPYC).", "r²SCAN+rVV10 relaxation in our DFT code, with the learned potential PET-MAD choosing the steps, 4 runs (160 to 163 atoms): 200 to 340 s each on 16 vCPUs (AMD EPYC).", "r²SCAN+rVV10 single point in our DFT code, with a search for lower electronic states, 9 runs (160 to 163 atoms): 150 to 423 s each on 16 vCPUs (AMD EPYC, Intel Xeon).", "r²SCAN+rVV10 relaxation of a molecule in our DFT code, with the learned potential PET-MAD choosing the steps (3 atoms): 15 s on 8 vCPUs (AMD EPYC).", "r²SCAN+rVV10 single point of a molecule in our DFT code, with a search for lower electronic states (3 atoms): 24 s on 8 vCPUs (AMD EPYC).", "r²SCAN+rVV10 search for saddles and their ends in our DFT code, with the learned potential PET-MAD choosing the steps (163 atoms): 2,598 s on 16 vCPUs (AMD EPYC).", "rev-vdW-DF2 single point of a molecule in our DFT code, with a search for lower electronic states (3 atoms): 11 s on 8 vCPUs (AMD EPYC).", "RPBE single point of a molecule in our DFT code, with a search for lower electronic states (3 atoms): 6 s on 8 vCPUs (AMD EPYC).", "HSE06-D3(BJ) single point of a molecule in our DFT code, with a search for lower electronic states (3 atoms): 16 s on 8 vCPUs (AMD EPYC).", "rev-vdW-DF2 single point in our DFT code, with a search for lower electronic states (160 atoms): 208 s on 16 vCPUs (AMD EPYC).", "RPBE single point in our DFT code, with a search for lower electronic states (160 atoms): 168 s on 16 vCPUs (AMD EPYC).", "HSE06-D3(BJ) single point in our DFT code, with a search for lower electronic states (160 atoms): 29 s on one H200.", "rev-vdW-DF2 single points on 5 structures in our DFT code, with a search for lower electronic states (163 atoms): 952 s on 16 vCPUs (AMD EPYC).", "RPBE single points on 5 structures in our DFT code, with a search for lower electronic states (163 atoms): 780 s on 16 vCPUs (AMD EPYC).", "HSE06-D3(BJ) single points on 5 structures in our DFT code, with a search for lower electronic states (163 atoms): 107 s on one H200.", "r²SCAN+rVV10 force constants by finite differences in our DFT code, 6 runs (160 to 163 atoms): 1,077 to 2,059 s each on 16 vCPUs (AMD EPYC, Intel Xeon).", "r²SCAN+rVV10 force constants by finite differences in our DFT code (3 atoms): 42 s on 8 vCPUs (AMD EPYC)."]}